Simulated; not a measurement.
{"formula": "SrCl2·2H2O", "space_group": "C2/c", "property": "lattice thermal conductivity", "of": {"temperature_K": 300}, "method": {"name": "the phonons' Boltzmann equation with three-phonon, four-phonon and isotope scattering, and wave-like tunnelling between branches, on forces from r²SCAN+rVV10", "program": "The DFT code, phono3py 4.13 and FourPhonon 1.3, with our own scripts for the force constants", "known_error": "In our tests near 300 K, some in PBEsol, crystals that were too anharmonic for this method or had imaginary modes came out at 0.3 to 4 times the measured value."}, "notes": ["Wavevectors q are in the reciprocal axes of the conventional cell.", "The remaining notes are on the crystal's structure and ground state.", "The gap in r²SCAN+rVV10 is typically 20 to 30% too narrow, by our tests."], "caution": "Some of these results are doubtful; see the notes after them.", "structure": {"cell": {"a": 11.596, "b": 6.359, "c": 6.633, "beta": 106.23}, "sites": [["Sr", "4e", 0, 0.2391, 0.25], ["O", "8f", 0.1094, 0.0837, 0.9734], ["H", "8f", 0.1222, 0.1966, 0.8799], ["H", "8f", 0.1904, 0.0466, 0.057], ["Cl", "8f", 0.1477, 0.4068, 0.6564]], "relaxed_in": "r²SCAN+rVV10", "starting_structure": "a measured one, of the deuterated compound, from the Crystallography Open Database"}, "values": {"conductivity_W_per_m_K": null}, "ground_state": {"method": "r²SCAN+rVV10", "program": "dft", "energy_above_hull_meV_per_atom": 0, "magnetic_order": "none"}, "notes_on_the_results": {"notes": ["The conductivity isn't settled, since the calculation gives its phonons a mean width of 16.0% of their frequencies, counting none as over 100%, which is too wide for the method, whose limit is 8%. That width may be the method's error, since the crystal has stiff bonds, with phonons up to 3592 cm⁻¹, and where such bonds swing, as in a molecular ion, this method can overstate four-phonon scattering. Without four-phonon scattering, whose calculated rates are unsure once they are so high, the mean width would be 3.9%. The fitted force constants give no imaginary phonon.", "Much of the heat would pass by tunnelling between modes, which this method overestimates in a crystal of weakly bound layers, chains or molecules. The solution itself came to 1.55 W/(m K), as a mean over directions. That and the figures below may be far off, and count as no values. In our tests, crystals that were too anharmonic mostly came out at 0.4 to 0.9 times their measured conductivities, but CuI at 4 times. The force constants were fitted to the forces in 78 randomly displaced supercells, with Born charges found by perturbation theory with r²SCAN.", "By direction, the solution came to 1.35 W/(m K) along a, 1.37 along b and 1.64 along c, and its principal values are 1.10, 1.37 and 2.17. The lowest lies 29° from a. The lowest isn't settled, since much of it is tunnelling between modes, which this method overestimates across weakly bound layers or chains.", "The heat capacity is 2.02 MJ/(m³ K). In displacements as large as classical thermal motion's, the cubic forces are 20% of the harmonic ones. The strongest bonds set that figure, which says little of a loosely held atom. Over all the modes, most of which carry little heat, the phonons' widths are on average 16.0% of their frequencies, and would be 3.9% without four-phonon scattering. Four-phonon collisions make 31% of the scattering of those that carry the heat.", "Half of the heat is carried by phonons below 49 cm⁻¹, and nine tenths below 134, in a spectrum that reaches 3592 and whose widest gap runs from 1653 to 3324. Half is carried by free paths of over 5.7 nm, in modes that hold 1.1% of the heat capacity. Half is carried by phonons that are faster than 2.2 km/s, and half by those that live longer than 2.6 ps. These medians follow whichever modes still carry the heat, so more scattering can raise them.", "By frequency, 38% of the heat is carried below 40 cm⁻¹, and from there, in steps of 20 cm⁻¹, the shares are 18, 19, 7, 5, 4, 2 and 2%, with 4% above 180. By branch, counted from the lowest at each wavevector, the first 6 carry 13, 28, 21, 18, 3 and 1%, and the other 48 together 17%.", "These are the 8 modes with the largest shares of the heat on this mesh of 490 wavevectors, each with its number of equivalent wavevectors, its frequency, speed and lifetime, and their joint share: branch 3 at q = (1/5, 0, 0), ×2, 23 cm⁻¹, 4.0 km/s, 14 ps, 3.3%; branch 2 at q = (0, 0, 1/7), ×2, 24 cm⁻¹, 3.1 km/s, 17 ps, 3.0%; branch 2 at q = (0, 1/7, 0), ×2, 24 cm⁻¹, 3.1 km/s, 15 ps, 2.9%; branch 2 at q = (1/5, 1/7, 0), ×4, 26 cm⁻¹, 3.1 km/s, 8.8 ps, 2.7%; branch 2 at q = (0, 1/7, 1/7), ×4, 26 cm⁻¹, 2.3 km/s, 12 ps, 2.0%; branch 2 at q = (1/5, 0, −1/7), ×2, 20 cm⁻¹, 2.9 km/s, 13 ps, 1.9%; branch 3 at q = (0, 0, 1/7), ×2, 37 cm⁻¹, 4.8 km/s, 3.7 ps, 1.6%; branch 3 at q = (0, 1/7, 0), ×2, 35 cm⁻¹, 4.5 km/s, 3.7 ps, 1.5%. The modes nearest Γ also stand for the longer waves that the mesh misses, so their shares, and those of the lowest frequencies, depend on the mesh. The four-phonon rates are sampled at random, so the lifetime and share of a mode that is scattered mostly that way can be far off.", "It would be 35% higher without four-phonon scattering, the same with one isotope of each element, and the same by relaxation times, which treat every collision as resisting the flow. Tunnelling between modes gives 51% of it, or 0.79 W/(m K), which is left out of the shares of the heat above. Our own correction for the longest sound waves, which phono3py's mesh samples poorly, gives 6% of the conductivity. In grains of 100 nm, whose walls scatter every phonon, it is 1.46 W/(m K), or 94% as much. That includes 0.80 W/(m K) of tunnelling, which was calculated again with the walls' scattering added to the modes' widths. Of the heat in those grains, tunnelling aside, half is carried below 55 cm⁻¹ and nine tenths below 140, and the lowest three branches carry 58%. Tunnelling isn't calculated again for the mean values without four-phonon scattering and with one isotope of each element, but is held at 0.79 W/(m K).", "By the fitted force constants, the lowest optical mode at Γ is 47 cm⁻¹, with 76% of its kinetic energy on Sr and 12% on Cl; and the lowest mode of the waves that double the cell, at q = (1/2, 1/2, 0), is 36 cm⁻¹, moving the atoms mostly along a, with 59% of its kinetic energy on Sr and 30% on Cl. Under 40 cm⁻¹ the fit can be off by tens of cm⁻¹, and can hide a weak instability. A mode can be low because its atoms are heavy, so these shares needn't show which atom is held most loosely.", "At 300 K its phonons are strongly damped. Heat then also shifts their frequencies, which is left out, and can change the value by a third or more. The widths and the four-phonon share may be too high, and the conductivity too low, since the crystal has stiff bonds, with phonons up to 3592 cm⁻¹, and where such bonds swing, as in a molecular ion, this method can overstate four-phonon scattering. Hydrogen's zero-point motion is large, and its effect on the force constants is left out. In our test, r²SCAN gave LiH 1.5 times its measured conductivity, and NaH 3 times a pressed pellet's.", "A separate calculation of its harmonic spectrum, by frozen waves, found no imaginary mode at its own wavevectors."]}, "run_times": {"this_property": ["Drawing of randomly displaced supercells: 2 s on 4 vCPUs (AMD EPYC).", "r²SCAN+rVV10 single point, 76 runs: from 4 s (72 atoms, 4 k-points) to 18 s (90 atoms, 12 k-points) on 16 vCPUs (AMD EPYC), summing to 12 min.", "r²SCAN+rVV10 single point, 6 runs (54 atoms, 4 k-points): 10 to 15 s each on 4 vCPUs (AMD EPYC), summing to 79 s.", "r²SCAN DFPT permittivity and Born charges with their ground state (18 atoms, 48 k-points, further k-points of its own for the field's response): 13 s on 16 vCPUs (AMD EPYC).", "phono3py and FourPhonon, phonon Boltzmann transport with three-phonon scattering and randomly sampled four-phonon processes, after a fit of force constants to given forces (18 atoms, 490 three-phonon q-points): 6.3 min on 16 vCPUs (AMD EPYC).", "Together these used 5.0 vCPU-hours."]}}